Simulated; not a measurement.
{"formula": "Y4PtZn3", "space_group": "P4/mmm", "property": "Bader charges", "method": {"name": "r²SCAN, with Bader's analysis of the density", "program": "our DFT code", "known_error": "In our tests on over 100 crystals, our DFT code's and VASP's mean charges of an element differed by 0.01 e in the median, and by about 0.3 e at most, in perchlorates, where our DFT code's match a calculation with all the electrons."}, "notes": ["Sites are numbered by element in the order of the structure's list, and are given only where an element's atoms differ by 0.05 e or more.", "A Bader charge is not an oxidation state: in a salt it's usually smaller, and in an alloy it also counts how the atoms share the space.", "Our own script averages the atoms' charges, and gives any maximum of the density on a bond between two like atoms of a non-metal or metalloid to those atoms.", "Electrons between the atoms, as in an electride, count as an atom's unless the density has a maximum there.", "The values leave out spin–orbit coupling."], "values": {"mean_charges_e": {"Y": 1.55, "Pt": -2.01, "Zn": -1.4}, "charges_of_unlike_sites_e": {"Y1": 1.63, "Y2": 1.47, "Zn1": -1.44, "Zn2": -1.37}, "mean_basin_volumes_Å3": {"Y": 16.7, "Pt": 30.0, "Zn": 26.9}}, "structure": {"cell": {"a": 3.555, "c": 14.056}, "sites": [["Y", "2g", 0, 0, 0.1186], ["Y", "2g", 0, 0, 0.3733], ["Pt", "1c", 0.5, 0.5, 0], ["Zn", "1d", 0.5, 0.5, 0.5], ["Zn", "2h", 0.5, 0.5, 0.25]], "relaxed_in": "r²SCAN", "starting_structure": "a calculated one from the Alexandria database"}, "ground_state": {"method": "r²SCAN", "program": "our DFT code", "energy_above_hull_meV_per_atom": 18, "magnetic_order": "none"}, "run_times": {"this_property": ["Our DFT code, r²SCAN single point with Bader charges (8 atoms, 484 k-points): 20 s on 4 vCPUs (AMD EPYC)."]}}